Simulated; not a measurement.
{"formula": "Y2RuGaC", "space_group": "P4/mmm", "property": "orbital make-up of the electronic states", "method": {"name": "r²SCAN, with Löwdin's projections of the states", "program": "our DFT code", "known_error": "In our tests on 61 crystals, our DFT code and VASP agreed within 0.05 eV on a centre and 1 point on a share nine times in ten, but another choice of orbitals often changes a share by 10 to 60% of itself, and typically moves a centre by 0.1 eV, or by 0.3 for an early metal's d and 0.7 for a metal's p."}, "notes": ["Our DFT code projects the states on free atoms' orbitals, made orthogonal by Löwdin's method, and our own script averages over energy, so counts and shares are approximate.", "A shell's centre is the mean energy of the middle 80% of its filled states, over all its element's atoms, and its marks are the means around their 10% and 90% points. Its count includes its share of the bonds, so a formally empty shell has one too.", "Energies are from the Fermi level, and states are counted down to −12 eV, or −17 for Y 4d, Ga 4s, Ga 4p and C 2p. A shell may have gaps between its marks, so its centre is a mean and needn't be a level. Weight in a distant band can pull a mark far out, and the centre too.", "Densities of states are of both spins, and are converged to about 5%, except beside narrow peaks and in dips. Those at the Fermi level are averaged over about 0.1 eV, so beside a steep edge they take in its tail.", "The rest of the states lies in shells that aren't named, such as most elements' outer s, or in no orbital, as between the atoms. Most metals' empty p shells aren't projected on, so their neighbours' counts and shares take in part of that weight.", "The d shell of Y is wide enough to take in part of the neighbours' states, so its weight in the filled states and at the Fermi level can be too high."], "values": {"filled_shells": {"Y 4d": {"electrons_per_atom": 2.0, "centre_eV": -2.68, "lower_mark_eV": null, "upper_mark_eV": -0.6}, "Ru 4d": {"electrons_per_atom": 7.0, "centre_eV": -2.61, "lower_mark_eV": -5.3, "upper_mark_eV": -1.1}, "Ga 4s": {"electrons_per_atom": 1.2, "centre_eV": -6.52, "lower_mark_eV": -7.2, "upper_mark_eV": -4.2}, "Ga 4p": {"electrons_per_atom": 2.3, "centre_eV": -2.07, "lower_mark_eV": -3.7, "upper_mark_eV": -0.6}, "C 2p": {"electrons_per_atom": 3.2, "centre_eV": -3.74, "lower_mark_eV": -5.7, "upper_mark_eV": -1.4}}, "states_at_the_fermi_level_per_eV_per_atom": 0.54, "mean_states_per_eV_per_atom_in_ranges_from_the_fermi_level": {"−1.5 to 0 eV": 0.47, "−0.3 to 0 eV": 0.5, "0 to 0.3 eV": 0.45, "0 to 1.5 eV": 0.62}, "shares_at_the_fermi_level_percent": {"Y 4d": 38, "Ru 4d": 29, "Ga 4p": 19, "C 2p": 7, "Ga 4s": 2, "the rest": 5}, "states_at_the_fermi_level_per_eV_per_atom_of_its_element": {"Y 4d": 0.51, "Ru 4d": 0.77, "Ga 4s": 0.058, "Ga 4p": 0.51, "C 2p": 0.2}}, "structure": {"cell": {"a": 4.938, "c": 3.886}, "sites": [["Y", "2e", 0, 0.5, 0.5], ["Ru", "1a", 0, 0, 0], ["Ga", "1c", 0.5, 0.5, 0], ["C", "1b", 0, 0, 0.5]], "relaxed_in": "r²SCAN", "starting_structure": "a calculated one from the Alexandria database"}, "ground_state": {"method": "r²SCAN", "program": "our DFT code", "energy_above_hull_meV_per_atom": 59, "magnetic_order": "none"}, "notes_on_the_results": {"notes": ["Part of Y 4d lies far down, among the s bands, which pull its lower mark down to −7.4 eV, so that isn't given as a value.", "Within 1.5 eV of the Fermi level the density of states, per eV and atom and averaged over about 0.1 eV, is highest (1.02) at +1.45 eV. Within 1.5 eV of the Fermi level it is lowest (0.23) at −0.65 eV."]}, "run_times": {"this_property": ["Our DFT code, r²SCAN single point with density of states (5 atoms, 441 k-points, 2,873-point k-mesh for the density of states): 20 s on 4 vCPUs (AMD EPYC)."]}}